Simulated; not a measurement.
{"series": "Core levels after adsorption of the compounds MH3 on bare TiN(100)", "what_changes": "the central atom M", "about": "These values are gathered from the members' own records, and the series may have further members that aren't given here. A pair of members is compared in the methods that have both. The methods disagree on it if two put it in opposite orders, each by more than any stated margin, and it's otherwise too close to tell if one is within that margin. Signs are counted likewise. A percentage is null where the mean size is within the margin. Agreement between methods doesn't show that they're right.", "quantities": [{"quantity": "shift of the named atom's line from the free molecule's, in eV", "methods_and_checks": ["Plane-wave PAW DFT in VASP 6.6.1, as the difference of total energies with and without a core hole, corrected on a surface for the hole's periodic images. Each functional takes the same structure, which r²SCAN+rVV10 in our DFT code relaxed, mostly from a learned potential's proposal. Each element's binding energies are tied to one measured line, so the functionals' agreement on their size shows little, and it's their changes between members that test them. The runs have a frozen core, and on our test molecules r²SCAN's 2p shifts of Al, Si, P and S were on average 6 to 7% larger than all-electron PySCF's, by up to 0.6 eV, and some metals' were off by as large a share or more. A small shift whose initial- and final-state parts nearly cancel can be off by a larger one. A member with unlike atoms of an element gives the sort that its note names. Unless the quantity names an element, that atom can be of another element from one member to the next, as the one that binds comes first. Outside metals each face has its own zero, its vacuum level, so a change of binding energy between faces includes that of their potentials, and spectra wouldn't show it as it stands. Members can differ in their site and coverage, and their own records have the known errors."], "members": [{"member": "BH3", "note": "1s of B in BH3, bonded to 3 H, and to N and 2 Ti of the surface; counted from free BH3's B bonded to 3 H; its sort is unchecked against measurements", "r²SCAN": -5.1, "RPBE": -5.32, "PBEsol": -5.17}, {"member": "PH3", "note": "2p3/2 of P in PH3, bonded to 3 H, and to Ti of the surface; counted from free PH3's P bonded to 3 H; its sort is unchecked against measurements", "r²SCAN": -2.51, "RPBE": -2.73, "PBEsol": -2.45}, {"member": "AsH3", "note": "3d5/2 of As in AsH3, bonded to 3 H, and to Ti of the surface; counted from free AsH3's As bonded to 3 H; its sort is unchecked against measurements", "r²SCAN": -2.48, "RPBE": -2.69, "PBEsol": -2.43}], "agreement": {"margin": 0.1, "all methods": {"on_each_member's_sign": {"agree": 3, "disagree": 0}, "on_each_pair's_order": {"agree": 2, "disagree": 0, "too_close_to_tell": 1}}, "RPBE against r²SCAN": {"on_each_member's_sign": {"agree": 3, "disagree": 0}, "on_each_pair's_order": {"agree": 2, "disagree": 0, "too_close_to_tell": 1}, "mean_difference": -0.217, "mean_absolute_difference_as_percent_of_the_mean_size": 6.4, "mean_absolute_difference_in_changes_between_members_as_percent_of_their_mean_size": 0.4}, "PBEsol against r²SCAN": {"on_each_member's_sign": {"agree": 3, "disagree": 0}, "on_each_pair's_order": {"agree": 2, "disagree": 0, "too_close_to_tell": 1}, "mean_difference": 0.0133, "mean_absolute_difference_as_percent_of_the_mean_size": 1.8, "mean_absolute_difference_in_changes_between_members_as_percent_of_their_mean_size": 5.0}}}, {"quantity": "shift from the substrate's own line, of a surface atom that the species has changed, in eV", "methods_and_checks": ["Plane-wave PAW DFT in VASP 6.6.1, as the difference of total energies with and without a core hole, corrected on a surface for the hole's periodic images. Each functional takes the same structure, which r²SCAN+rVV10 in our DFT code relaxed, mostly from a learned potential's proposal. Each element's binding energies are tied to one measured line, so the functionals' agreement on their size shows little, and it's their changes between members that test them. The runs have a frozen core, and on our test molecules r²SCAN's 2p shifts of Al, Si, P and S were on average 6 to 7% larger than all-electron PySCF's, by up to 0.6 eV, and some metals' were off by as large a share or more. A small shift whose initial- and final-state parts nearly cancel can be off by a larger one. A member with unlike atoms of an element gives the sort that its note names. Unless the quantity names an element, that atom can be of another element from one member to the next, as the one that binds comes first. Outside metals each face has its own zero, its vacuum level, so a change of binding energy between faces includes that of their potentials, and spectra wouldn't show it as it stands. Members can differ in their site and coverage, and their own records have the known errors."], "members": [{"member": "BH3", "note": "2p3/2 of surface Ti bonded to H and 5 N, and to B of the species; its sort is unchecked against measurements", "r²SCAN": 0.1, "RPBE": 0.07, "PBEsol": 0.06}, {"member": "PH3", "note": "2p3/2 of surface Ti bonded to 5 N, and to P of the species; its sort is unchecked against measurements", "r²SCAN": 0.01, "RPBE": -0.01, "PBEsol": -0.01}, {"member": "AsH3", "note": "2p3/2 of surface Ti bonded to 5 N, and to As of the species; its sort is unchecked against measurements", "r²SCAN": 0.03, "RPBE": 0.01, "PBEsol": 0.01}], "agreement": {"margin": 0.1, "all methods": {"on_each_member's_sign": {"agree": 0, "disagree": 0, "too_close_to_tell": 3}, "on_each_pair's_order": {"agree": 0, "disagree": 0, "too_close_to_tell": 3}}, "RPBE against r²SCAN": {"on_each_member's_sign": {"agree": 0, "disagree": 0, "too_close_to_tell": 3}, "on_each_pair's_order": {"agree": 0, "disagree": 0, "too_close_to_tell": 3}, "mean_difference": -0.0233, "mean_absolute_difference_as_percent_of_the_mean_size": null, "mean_absolute_difference_in_changes_between_members_as_percent_of_their_mean_size": null}, "PBEsol against r²SCAN": {"on_each_member's_sign": {"agree": 0, "disagree": 0, "too_close_to_tell": 3}, "on_each_pair's_order": {"agree": 0, "disagree": 0, "too_close_to_tell": 3}, "mean_difference": -0.0267, "mean_absolute_difference_as_percent_of_the_mean_size": null, "mean_absolute_difference_in_changes_between_members_as_percent_of_their_mean_size": null}}}]}